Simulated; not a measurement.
{"material": "amorphous SiO₂/largely crystalline HfO₂ with an oxide layer of 50% Ge and 50% Rb, at 3.6×10¹⁴ cations/cm²", "family": "thinner and thicker dipole layers between amorphous silica and largely crystalline hafnia", "design": {"dopant": "Rb", "codopant": "Ge", "share": 50, "cations": 4}, "added_cations_1e14_per_cm2": {"Ge": 1.81, "Rb": 1.81}, "method": "Learned potentials made this structure. NEP89 quenched the two films, and PET-MAD relaxed them, and then, with every mass set to 25 u, melted the middle of the stack at 5000 K, held it at 3200 K for 4.5 ps, cooled it to 1400 K in 9 ps and then to 100 K, and relaxed it. r²SCAN at 500 eV (PAW, Γ point, dipole correction) then relaxed it for up to 12 steps, towards 0.12 eV/Å. Atoms tagged 0 stayed where the potentials put them, and those tagged 2 moved as one body. The undoped stacks' and crystalline oxides' values were calculated beforehand in the DFT code, with the same PAW files. A threshold shift is the vacuum step of a blank, which is the same stack with a layer of HfO₂, less this stack's. The blank's layer has as many cations as this one. What HSE06 adds to the blank is taken from a blank with eight. No cell was tested for whether bonds still join the silica to the hafnia.", "check_against_measurements": "At this dose the method failed its check. With La, Al and Y, mean shifts from the blank were 0.165 V off, where predicting no shift gives 0.166, though the three came out in the measured order. From the stack with no layer, which wasn't the check's zero, they were 0.05 V off. The measured values were interpolated or scaled from other doses, and the other elements and quantities are unchecked at this one. No measured shift was compared for Ge. No measured shift was compared for Rb.", "limits": "There is no silicon channel, gate metal or fixed charge, and the layer was put at the interface by hand. The potentials have no explicit long-range electrostatics. PET-MAD's energies favour large dipoles more than r²SCAN's do, so it probably exaggerates differences between layers. The slab's free faces can set its gap. The melt's height is fixed by an assumed volume for each oxide, which the added thickness mostly repeats.", "note": "This is one small glass. Its step scatters from glass to glass by 0.6 to 1.2 V, depending on the layer, so only the mean of many is a prediction. A state's shares are as the DFT code divides it among the atoms, and another division would give other shares.", "zero_of_the_shifts": "The blank only adds HfO₂ to HfO₂, which should shift nothing, yet its vacuum step lies 0.21 ± 0.05 V from that of the stack with no layer, for an unknown cause. So the zero of these shifts is unsure by about that much, and those from the blank were mostly more negative than the measured ones.", "threshold_shift_of_all_cells_V": {"mean": -0.811, "standard_error": 0.086, "cells": 125, "mean_from_the_stack_with_no_layer": -0.596}, "r2SCAN": {"vacuum_step_hafnia_less_silica_eV": -0.126, "slab_gap_eV": 3.759, "highest_filled_state_shares": {"O": 0.94, "Si": 0.0, "Hf": 0.05, "Ge": 0.0, "Rb": 0.0}, "lowest_empty_state_shares": {"O": 0.65, "Si": 0.14, "Hf": 0.11, "Ge": 0.07, "Rb": 0.03}, "threshold_shift_V": -1.768, "largest_force_left_eV_per_angstrom": 0.148, "dopants": {"Ge": {"effective_coordination_number": 4.28, "oxygen_bond_angstrom": 1.78, "share_of_its_oxygens_on_Si": 0.0, "share_of_its_oxygens_on_Hf": 1.0}, "Rb": {"effective_coordination_number": 7.64, "oxygen_bond_angstrom": 3.057, "share_of_its_oxygens_on_Si": 0.65, "share_of_its_oxygens_on_Hf": 0.47}}, "Si_O_Si_bridges": 45, "oxygens_on_one_Si": 6, "O_O_bonds": 0}, "structure_from_the_learned_potentials": {"cell_angstrom": [10.5, 10.5, 28.0], "elements": "O O O Si O Si O Si O O O Si Si O Si O Si O O Si O O O Si Si O O O Si Si O Si O Si O Si O Si O Si O O Si O Si O O O O Si O O O O O O O O O O Si O Si O Si O O O O O Si O O O O O Hf O Hf Hf Hf Hf O O O O Hf O O Hf O O Hf O O Hf O O Hf O O O Hf O O O O Hf O Hf Hf O O O Hf O Hf O Hf O Hf O O Hf O O O O O O O O O O Hf Hf O Hf O Hf O O Hf O Ge O O Rb Rb O O Ge O", "tags": "000101100101110000010110110111000110101010011011010010101100001101010001111121112211212122222212221121112121221222111212111222212112112122122112111111111", "positions_angstrom": [[5.747, 2.725, 7.716], [1.735, 3.892, 5.747], [0.318, 4.396, 7.894], [6.34, 3.016, 9.178], [6.294, 5.914, 7.576], [4.847, 3.854, 11.538], [1.333, 3.943, 10.405], [0.259, 4.372, 6.266], [9.318, 0.576, 5.486], [7.785, 5.607, 12.311], [5.131, 6.697, 5.48], [0.98, 5.707, 13.966], [0.497, 4.998, 9.459], [1.841, 4.849, 12.903], [8.843, 1.992, 6.146], [10.344, 5.91, 5.863], [7.461, 5.685, 8.678], [9.013, 8.357, 6.126], [1.593, 8.544, 7.85], [6.59, 9.151, 11.068], [6.5, 4.325, 5.525], [5.644, 8.932, 9.781], [1.744, 7.114, 14.313], [5.953, 2.95, 6.127], [1.462, 8.059, 9.398], [6.35, 7.852, 12.06], [3.918, 0.04, 8.713], [9.671, 5.315, 10.413], [9.306, 5.062, 12.02], [4.21, 8.946, 9.046], [9.634, 3.344, 5.656], [9.035, 6.769, 6.328], [1.346, 0.962, 8.518], [1.811, 3.543, 11.942], [1.186, 2.232, 12.648], [6.416, 5.857, 5.947], [0.324, 8.822, 10.297], [2.049, 9.017, 6.367], [6.915, 1.826, 10.146], [10.226, 0.905, 8.549], [8.191, 9.266, 10.81], [4.352, 7.884, 7.819], [3.193, 3.701, 6.475], [1.255, 6.45, 9.378], [6.541, 6.298, 11.563], [0.735, 9.336, 5.51], [2.956, 8.455, 10.005], [6.944, 6.433, 10.005], [9.304, 1.963, 7.715], [6.704, 1.502, 11.739], [8.743, 6.346, 7.9], [9.842, 10.011, 7.822], [9.5, 3.542, 12.378], [4.4, 3.028, 5.562], [10.049, 10.35, 12.424], [3.531, 5.275, 6.956], [5.098, 3.684, 9.959], [3.412, 3.244, 11.842], [7.236, 1.981, 5.811], [2.794, 10.474, 6.475], [9.833, 9.723, 6.222], [7.792, 6.409, 5.372], [9.723, 9.889, 10.933], [7.819, 1.452, 12.898], [3.943, 6.858, 6.583], [9.751, 0.782, 10.072], [7.516, 4.09, 8.995], [10.121, 6.047, 13.084], [2.828, 7.73, 5.769], [3.059, 2.506, 7.598], [2.815, 0.906, 7.827], [6.014, 0.018, 11.763], [2.875, 10.004, 15.517], [8.687, 2.989, 14.946], [3.698, 4.705, 18.152], [0.663, 4.837, 15.311], [0.474, 5.565, 22.197], [5.215, 5.402, 11.885], [9.384, 4.188, 16.524], [1.973, 4.167, 17.177], [2.225, 8.229, 21.093], [7.473, 5.566, 22.197], [8.72, 6.111, 16.811], [0.451, 8.391, 16.72], [7.474, 6.818, 20.614], [5.743, 2.805, 18.967], [9.223, 8.229, 21.096], [9.332, 2.555, 19.027], [7.472, 4.094, 20.81], [5.72, 2.978, 21.099], [0.472, 9.344, 20.81], [9.222, 4.418, 22.625], [7.475, 0.313, 22.203], [7.471, 1.567, 20.622], [9.249, 7.894, 18.928], [0.473, 0.312, 22.204], [5.728, 9.666, 22.625], [2.223, 4.416, 22.627], [9.826, 1.726, 13.402], [5.643, 8.072, 18.96], [7.476, 9.346, 20.806], [4.23, 7.882, 16.771], [7.568, 6.926, 18.175], [8.332, 0.291, 17.577], [5.718, 1.61, 22.576], [7.064, 8.342, 16.794], [2.222, 6.858, 22.565], [10.023, 10.251, 16.79], [5.723, 6.861, 22.567], [3.972, 5.565, 22.195], [5.429, 3.901, 17.259], [3.97, 4.092, 20.807], [9.221, 9.664, 22.628], [9.225, 1.608, 22.576], [2.309, 8.126, 15.918], [0.792, 0.394, 18.097], [6.654, 2.602, 14.65], [2.221, 1.606, 22.578], [0.502, 6.994, 18.408], [5.721, 4.42, 22.621], [4.17, 1.029, 16.019], [3.488, 2.862, 16.434], [6.188, 1.969, 16.527], [2.221, 2.975, 21.102], [0.473, 6.817, 20.612], [3.974, 6.818, 20.612], [2.226, 9.663, 22.623], [0.369, 2.773, 16.948], [9.226, 6.859, 22.569], [0.267, 5.065, 18.071], [2.265, 7.839, 19.001], [0.473, 1.565, 20.62], [10.1, 0.549, 15.03], [7.69, 3.703, 17.471], [9.221, 2.977, 21.101], [3.945, 6.637, 18.479], [3.97, 1.566, 20.62], [5.726, 8.229, 21.093], [5.888, 2.834, 12.327], [3.975, 0.313, 22.203], [3.978, 9.345, 20.809], [1.946, 2.963, 18.932], [7.461, 1.892, 18.394], [0.473, 4.092, 20.81], [0.499, 2.0, 18.685], [5.124, 1.212, 14.355], [5.835, 4.224, 15.25], [2.916, 10.483, 12.52], [8.489, 8.021, 14.296], [5.907, 5.768, 17.979], [4.999, 0.013, 17.564], [5.544, 8.926, 17.402], [2.238, 6.341, 17.045]]}, "structure_after_r2SCAN": {"cell_angstrom": [10.5, 10.5, 28.0], "elements": "O O O Si O Si O Si O O O Si Si O Si O Si O O Si O O O Si Si O O O Si Si O Si O Si O Si O Si O Si O O Si O Si O O O O Si O O O O O O O O O O Si O Si O Si O O O O O Si O O O O O Hf O Hf Hf Hf Hf O O O O Hf O O Hf O O Hf O O Hf O O Hf O O O Hf O O O O Hf O Hf Hf O O O Hf O Hf O Hf O Hf O O Hf O O O O O O O O O O Hf Hf O Hf O Hf O O Hf O Ge O O Rb Rb O O Ge O", "tags": "000101100101110000010110110111000110101010011011010010101100001101010001111121112211212122222212221121112121221222111212111222212112112122122112111111111", "positions_angstrom": [[5.747, 2.725, 7.716], [1.735, 3.892, 5.747], [0.318, 4.396, 7.894], [6.323, 3.037, 9.164], [6.294, 5.914, 7.576], [4.839, 3.907, 11.471], [1.332, 3.92, 10.361], [0.259, 4.372, 6.266], [9.318, 0.576, 5.486], [7.769, 5.558, 12.231], [5.131, 6.697, 5.48], [1.008, 5.939, 13.671], [0.509, 4.994, 9.436], [1.906, 4.982, 12.727], [8.843, 1.992, 6.146], [10.344, 5.91, 5.863], [7.461, 5.685, 8.678], [9.013, 8.357, 6.126], [1.593, 8.544, 7.85], [6.624, 9.153, 11.038], [6.5, 4.325, 5.525], [5.676, 8.941, 9.746], [1.76, 7.372, 13.887], [5.953, 2.95, 6.127], [1.483, 8.048, 9.398], [6.369, 7.864, 12.031], [3.918, 0.04, 8.713], [9.633, 5.31, 10.282], [9.306, 5.085, 11.896], [4.229, 8.947, 9.041], [9.634, 3.344, 5.656], [9.035, 6.769, 6.328], [1.346, 0.962, 8.518], [1.828, 3.585, 11.913], [1.234, 2.303, 12.697], [6.416, 5.857, 5.947], [0.348, 8.827, 10.272], [2.049, 9.017, 6.367], [6.868, 1.787, 10.043], [10.226, 0.905, 8.549], [8.232, 9.26, 10.813], [4.352, 7.884, 7.819], [3.193, 3.701, 6.475], [1.284, 6.441, 9.37], [6.532, 6.31, 11.538], [0.735, 9.336, 5.51], [2.98, 8.444, 9.994], [6.936, 6.462, 9.978], [9.304, 1.963, 7.715], [6.718, 1.512, 11.648], [8.743, 6.346, 7.9], [9.842, 10.011, 7.822], [9.581, 3.59, 12.281], [4.4, 3.028, 5.562], [10.141, 10.366, 12.4], [3.531, 5.275, 6.956], [5.072, 3.743, 9.887], [3.432, 3.251, 11.796], [7.236, 1.981, 5.811], [2.794, 10.474, 6.475], [9.833, 9.723, 6.222], [7.792, 6.409, 5.372], [9.763, 9.897, 10.932], [7.903, 1.522, 12.722], [3.943, 6.858, 6.583], [9.751, 0.785, 10.063], [7.516, 4.09, 8.995], [10.147, 6.193, 12.782], [2.828, 7.73, 5.769], [3.059, 2.506, 7.598], [2.815, 0.906, 7.827], [6.054, 0.022, 11.716], [2.866, 10.3, 15.057], [8.771, 3.101, 14.778], [3.746, 5.023, 17.712], [0.645, 5.132, 15.029], [0.498, 5.907, 21.675], [5.176, 5.457, 11.824], [9.477, 4.364, 16.378], [2.074, 4.415, 16.7], [2.249, 8.571, 20.57], [7.497, 5.908, 21.675], [8.96, 6.379, 16.686], [0.458, 8.551, 16.247], [7.498, 7.16, 20.092], [5.712, 3.164, 18.499], [9.247, 8.571, 20.573], [9.397, 2.967, 18.369], [7.496, 4.436, 20.288], [5.744, 3.32, 20.577], [0.496, 9.686, 20.288], [9.246, 4.76, 22.102], [7.499, 0.655, 21.681], [7.495, 1.909, 20.1], [9.307, 8.404, 18.371], [0.497, 0.654, 21.682], [5.752, 10.008, 22.103], [2.247, 4.758, 22.105], [9.852, 1.771, 13.418], [5.693, 8.389, 18.452], [7.5, 9.689, 20.284], [4.299, 8.181, 16.243], [7.583, 7.199, 17.824], [8.038, 0.47, 17.465], [5.742, 1.952, 22.054], [7.2, 8.608, 16.341], [2.245, 7.2, 22.043], [9.644, 10.134, 16.744], [5.747, 7.203, 22.045], [3.996, 5.907, 21.673], [5.446, 4.236, 16.772], [3.994, 4.434, 20.285], [9.245, 10.006, 22.106], [9.249, 1.95, 22.054], [2.31, 8.424, 15.482], [0.543, 0.542, 17.703], [6.763, 2.799, 14.348], [2.244, 1.948, 22.056], [0.513, 7.208, 17.886], [5.744, 4.762, 22.099], [4.167, 1.294, 15.586], [3.575, 3.196, 15.912], [6.189, 2.255, 16.176], [2.245, 3.317, 20.58], [0.497, 7.159, 20.09], [3.997, 7.16, 20.09], [2.25, 10.005, 22.101], [0.553, 2.963, 16.43], [9.25, 7.201, 22.047], [0.442, 5.241, 17.729], [2.265, 8.157, 18.459], [0.497, 1.907, 20.098], [9.71, 0.493, 14.985], [7.623, 4.089, 17.04], [9.245, 3.32, 20.579], [3.959, 6.969, 17.967], [3.994, 1.908, 20.098], [5.75, 8.571, 20.571], [5.972, 2.921, 12.159], [3.999, 0.655, 21.681], [4.002, 9.687, 20.287], [2.036, 3.134, 18.426], [7.417, 2.238, 17.969], [0.497, 4.434, 20.288], [0.56, 2.211, 18.146], [5.242, 1.353, 14.012], [5.92, 4.458, 14.764], [2.915, 10.582, 12.22], [8.682, 8.259, 13.967], [5.93, 6.132, 17.414], [4.98, 0.246, 17.078], [5.634, 9.207, 16.872], [2.297, 6.618, 16.566]]}, "run_times": ["melt and quench of 2 cells with the learned potential PET-MAD, 64 runs (153 atoms): 1,929 to 5,661 s each on 4 vCPUs (AMD EPYC, Intel Xeon).", "r²SCAN relaxation, 128 runs (153 atoms): 96 to 841 s each on 16 vCPUs (AMD EPYC, Intel Xeon).", "HSE06 single point, 4 runs (153 atoms): 446 to 728 s each on 16 vCPUs (AMD EPYC, Intel Xeon)."]}